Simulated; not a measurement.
{"formula": "LaMn6GaGe5", "space_group": "Amm2", "property": "magnetic moments under pressure", "method": {"name": "r²SCAN, from cells of slightly less and more volume with the shape and atoms relaxed, at 0 K", "program": "dft", "known_error": "In our tests of r²SCAN on three strongly magnetic metals, the net moment's fall with pressure was within 12% of the measured one in two of them, but three times too small in YFe₂, and in 29 crystals whose d ln m/d ln V was 1 or more, another meta-GGA found no magnetic order in half, and typically differed by a factor of two in the rest."}, "notes": ["r²SCAN can give V, Cr or Mn moments that are too large, or that the real metal lacks, and may then make it far too soft. In one test, on ten metals in which a third or more of the atoms were of those elements and had at least 1 μB, three bulk moduli were 24 to 43% below the measured ones, and the rest within 18%.", "The remaining notes are on the crystal's structure and ground state.", "r²SCAN can give a metal moments that are too large, or that the real one lacks, and can choose the wrong order.", "r²SCAN's large moments on Mn made several metals' volumes over 5% too large in our tests."], "caution": "The crystal's structure or ground state is in some doubt; see the notes after the results.", "values": {"log_moment_slope_with_log_volume": 0.96, "hydrostatic_bulk_modulus_GPa": 69.3}, "structure": {"cell": {"a": 8.263, "b": 5.488, "c": 9.503}, "sites": [["La", "2a", 0, 0, 0], ["Mn", "4c", 0.2593, 0, 0.4984], ["Mn", "8f", 0.2487, 0.2494, 0.2503], ["Ga", "2b", 0.5, 0, 0.6765], ["Ge", "2a", 0, 0, 0.3348], ["Ge", "2a", 0, 0, 0.6621], ["Ge", "2b", 0.5, 0, 0.3227], ["Ge", "4c", 0.3519, 0, 0.0029]], "relaxed_in": "r²SCAN", "starting_structure": "a calculated one, made by putting other elements into a structure from the Materials Project or the Crystallography Open Database and relaxing it with the learned potential PET-OMat"}, "ground_state": {"method": "r²SCAN", "program": "dft", "energy_above_hull_meV_per_atom": 100, "magnetic_order": "antiferromagnetic"}, "notes_on_the_results": {"notes": ["With 2% less and more volume (steps of 0.02 in ln V), and the shape and atoms relaxed, in the same magnetic order, the pressure changes by +1.44 and −1.33 GPa, which is a bulk modulus of 69.3 GPa. Each 1% of volume changes a by 0.16%, b by 0.40% and c by 0.44%.", "The integral of the spin density's size, which is 1.79 μB per atom, changes by −1.97% when squeezed and by +1.86% when stretched, so d ln m/d ln V is 0.96.", "The remaining notes are on the crystal's structure and ground state.", "The crystal's relaxation began in space group P-6m2 with 13 atoms in the primitive cell, and didn't keep that symmetry.", "A non-collinear magnetic order, of which none was calculated, is likely to be lower."]}, "run_times": {"this_property": ["r²SCAN relaxation in a fixed cell, 6 runs (26 atoms, 224 k-points, spin-polarised): from 76 s to 3.5 min (both of those: 4 steps) on 16 vCPUs, summing to 12 min."]}}